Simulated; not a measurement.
{"property": "binding energies and charge levels of a defect pair", "host": "silicon", "formula": "Si", "space_group": "Fd-3m", "defect": "B on a site of Si next to an interstitial Co", "symbol": "B_Si–Co_i", "method": "The defects' values and the gaps are calculated by DFT, and not measured. The main ones are the hybrid HSE06's, with r²SCAN's beside them where those were obtained. The program is the DFT code, a plane-wave PAW code, at 420 eV, with one mean-value k-point in each supercell. In every functional the cell is held at r²SCAN's lattice, and the host's sites and the distances between them are r²SCAN's. At each charge r²SCAN relaxed many starts in the small cell (sites, bonds made or broken, spins and random moves), and the best of those in the main cell. HSE06 then relaxed the best few at the charges that might be stable, with further starts where a carrier might settle on one atom. In the main cell the lowest states' energies add r²SCAN's change from that k-point to a 2×2×2 mesh. Charged cells have Kumagai and Oba's correction (Phys. Rev. B 89, 195205), by our own code, with the static permittivity. Band edges are the perfect crystal's in the same functional, a hybrid's from a coarse mesh plus r²SCAN's change to a fine one, and they aren't shifted to the measured gap. As a check of the size, r²SCAN's lowest structures were relaxed again in the large cell. There is no spin–orbit coupling, dispersion term or vibrational energy. Each run's spin is collinear and fixed. Open shells with no net spin were tried only on dangling bonds in a covalent crystal, or where some moments had turned over by themselves. Holes on separate anions were mostly tried only with parallel spins, so their net spin is undecided.", "known_error": "Against 60 measured levels of pairs, most of them in Si and none a deep one in an oxide, this method's HSE06 missed by 0.09 eV on average and by at most 0.42, so close levels or spins may be in the wrong order, and 14 of the 60 came out metastable or at or beyond a band's edge. Against 18 measured binding energies HSE06 missed by 0.21 eV on average and by at most 0.74, nearly always binding too strongly. Other functionals' values weren't checked against measurements. Levels in wide-gap oxides and nitrides are probably less sure, since they move with the share of exact exchange. The large cell moved about 95% of r²SCAN's levels and bindings by 0.09 eV or less, though it tends to move a layered host's further. Searching 61 defects again, with three times the random moves, found a lower state in HSE06 for 5 of them, by 0.2 to 0.5 eV, and at 7 of 183 stable charges.", "definitions": "The two parts are nearest neighbours of their kinds of site, and an interstitial lies beside its partner or on an atom beside it. A binding energy is the separate parts' energy less the pair's, so it's positive where they attract. At a fixed charge the parts share it in the cheapest way that their counted states allow, which may leave a hole (h⁺) or an electron (e⁻) to the crystal. At a given Fermi level each has its own stable charge, and electrons come and go at that level. A neutral defect is the lowest of its neutral state and its charged ones with their carriers given to the crystal, at the band's edge or self-trapped. Each charge has the lowest sites, shape and spin that were found for it, so a level may join states on unlike sites. Levels are thermodynamic. Stable charges, structures and unlabelled values are HSE06's. A level at or just beyond an edge is of a localised state, and may lie inside the real gap, above all where HSE06's is too narrow. Another functional's values are for the same charges, from its own valence band, and may lie outside its own gap. They're left out where no such state was obtained in it, or its lowest isn't counted. A state isn't counted if a carrier has over 30% of its weight spread on the far half of the atoms, so shallow, hydrogen-like levels are missing, and such a donor or acceptor shows as charged across the gap. Nor is one in which the host breaks down at an extreme charge, by joining its anions with more holes than the parts bring or by further atoms leaving their sites, though most that have a milder charge's shape do count, as do most pairs with v_O at +2. Such states weren't searched in full. A state's energy is its cell's less the perfect cell's, with its electrons exchanged at the valence band's top and no reservoir for its atoms. Its nearest atoms are in Å from its middle. An atom's moment is the spin in its share of the cell, which can be a neighbour's dangling bond's. A small v is a vacancy.", "notes_with_values_in_HSE06_unless_they_name_another_method": ["Some of these results are doubtful; see the notes after them."], "band_gap_eV": {"HSE06": 1.14, "r2SCAN": 0.77}, "binding_energies": {"at_fixed_charge": [{"reaction": "B_Si(-1) + Co_i(+1) → B_Si–Co_i(0)", "binding_eV": {"HSE06": 0.45, "r2SCAN": 0.48, "r2SCAN_in_the_large_cell": 0.47}}], "by_fermi_level_in_HSE06": [{"fermi_level": "the valence band's top", "reaction": "B_Si(-1) + Co_i(+1) → B_Si–Co_i(0)", "binding_eV": {"HSE06": 0.45}}, {"fermi_level": "mid-gap", "reaction": "B_Si(-1) + Co_i(+1) → B_Si–Co_i(0)", "binding_eV": {"HSE06": 0.45}}, {"fermi_level": "the conduction band's bottom", "reaction": "B_Si(-1) + Co_i(0) → B_Si–Co_i(0) + e⁻", "binding_eV": {"HSE06": 0.4}}], "between_neutral_defects_in_HSE06": {"binding_eV": {"HSE06": 1.54}, "with_their_carriers_in_the_crystal": ["B_Si(-1)"]}}, "stable_charges_in_HSE06": [0], "charge_transition_levels": [], "parts_alone": {"B_Si": {"stable_charges_in_HSE06": [-1], "charge_transition_levels": []}, "Co_i": {"stable_charges_in_HSE06": [1, 0], "charge_transition_levels": [{"transition": "(+1/0)", "above_valence_band_eV": {"HSE06": 1.09, "r2SCAN": 0.53, "r2SCAN_in_the_large_cell": 0.53}, "below_conduction_band_in_HSE06_eV": 0.05}]}}, "states": [{"method": "HSE06", "charge": 1, "stable_for_fermi_levels_eV": null, "net_spin_μB": 3, "structure": "One B lies on a 4-fold site of Si, with 4 Si at 2.11 to 2.14 Å and 1 Co at 2.15 Å. One Co lies between the sites, with 1 B at 2.15 Å and 9 Si at 2.44 to 2.81 Å. Those two atoms are 2.15 Å apart. Its largest moments, in μB, are 1.89 on Co.", "energy_eV": {"HSE06": -4642.68}, "of_which_Kumagai_Oba_correction_eV": 0.108}, {"method": "HSE06, with r²SCAN's change to the finer mesh in its energy", "charge": 0, "stable_for_fermi_levels_eV": [0.0, 1.14], "net_spin_μB": 2, "structure": "One Co lies between the sites, with 1 B at 2.17 Å and 9 Si at 2.44 to 2.79 Å. One B lies on a 4-fold site of Si, with 4 Si at 2.09 to 2.15 Å and 1 Co at 2.17 Å. Those two atoms are 2.17 Å apart. Its largest moments, in μB, are 1.79 on Co.", "energy_eV": {"HSE06": -4642.748}, "of_which_Kumagai_Oba_correction_eV": 0, "nearest_atoms": ["Co 0.63 0.63 -0.63", "B -0.63 -0.63 0.63", "Si -1.83 -1.83 1.83", "Si 0.58 0.58 1.93", "Si 0.58 -1.93 -0.58", "Si -1.93 0.58 -0.58", "Si 2.06 2.06 0.73", "Si 2.06 -0.73 -2.06", "Si -0.73 2.06 -2.06", "Si 3.42 0.70 -0.70", "Si 0.70 0.70 -3.42", "Si 0.70 3.42 -0.70"], "next_state_found": {"method": "HSE06, with r²SCAN's change to the finer mesh in its energy", "higher_by_eV": {"HSE06": 0.11}, "net_spin_μB": 2, "structure": "One Co lies between the sites, with 9 Si at 2.36 to 2.76 Å and 1 B at 2.66 Å. One B lies on a 4-fold site of Si, with 4 Si at 2.09 to 2.11 Å and 1 Co at 2.66 Å. Those two atoms are 2.66 Å apart. Its largest moments, in μB, are 1.79 on Co."}}, {"method": "HSE06, with r²SCAN's change to the finer mesh in its energy", "charge": -1, "stable_for_fermi_levels_eV": null, "net_spin_μB": 1, "structure": "One Co lies between the sites, with 1 B at 2.04 Å and 8 Si at 2.29 to 2.87 Å. One B lies on a 4-fold site of Si, with 1 Co at 2.04 Å and 4 Si at 2.05 to 2.15 Å. Those two atoms are 2.04 Å apart. Its largest moments, in μB, are 1.11 on Co.", "energy_eV": {"HSE06": -4641.376}, "of_which_Kumagai_Oba_correction_eV": 0.074}, {"method": "HSE06, with r²SCAN's change to the finer mesh in its energy", "charge": -2, "stable_for_fermi_levels_eV": null, "net_spin_μB": 0, "structure": "One B lies on a 4-fold site of Si, with 4 Si at 1.99 to 2.12 Å and 1 Co at 2.00 Å. One Co lies between the sites, with 1 B at 2.00 Å and 6 Si at 2.30 to 2.48 Å. Those two atoms are 2.00 Å apart.", "energy_eV": {"HSE06": -4639.531}, "of_which_Kumagai_Oba_correction_eV": 0.351}], "search": {"charges_tried": [-2, -1, 0, 1, 2], "r2SCAN_relaxations_in_the_small_cell": 298, "r2SCAN_relaxations_in_the_main_cell": 27, "HSE06_relaxations": 10}, "host_crystal": {"lattice": "relaxed in r²SCAN", "primitive_cell_Å": ["0.0000 2.7221 -2.7221", "-2.7221 -2.7221 0.0000", "0.0000 2.7221 2.7221"], "atoms_Å": ["Si -2.0415 0.6805 -2.0416", "Si -0.6805 2.0416 2.0416"], "static_permittivity_in_r2SCAN_xx_yy_zz": [11.7, 11.7, 11.7], "supercells": {"small": {"atoms": 64, "nearest_image_Å": 10.9}, "main": {"atoms": 216, "nearest_image_Å": 16.3, "matrix": [[-3, -6, -3], [-3, 0, 3], [-3, 0, -3]], "k_point": [0.23, -0.23, -0.25]}, "large": {"atoms": 512, "nearest_image_Å": 21.8}}}, "notes_on_the_results": {"notes_with_values_in_HSE06_unless_they_name_another_method": ["Co_i(0) has another spin within 0.1 eV, so its spin is undecided."]}, "run_times": ["search of many r²SCAN relaxations, four at a time, in the small cell, 9 runs (64 to 65 atoms): 269 to 1,833 s each on 16 vCPUs (AMD EPYC, Intel Xeon).", "r²SCAN relaxation, in the main cell, 28 runs: 70 to 685 s each on 8 vCPUs (AMD EPYC, Intel Xeon).", "HSE06 band edges, in the primitive cell (2 atoms): 7 s on 32 vCPUs (AMD EPYC).", "r²SCAN band edges, in the primitive cell, 2 runs (2 atoms): 6 to 14 s each on 32 vCPUs (AMD EPYC).", "HSE06 relaxation, in the main cell, 11 runs: 7 to 42 s each on one H100.", "r²SCAN single point, in the main cell on 2×2×2 k-points, 19 runs: 87 to 357 s each on 16 vCPUs (AMD EPYC).", "r²SCAN single point, in the main cell, 7 runs: 75 to 194 s each on 8 vCPUs (AMD EPYC).", "r²SCAN relaxation, in the large cell: 113 s on 32 vCPUs (AMD EPYC).", "r²SCAN relaxation, in the large cell, 2 runs: 19 s each on one H100."]}